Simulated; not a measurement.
{"formula": "Rb2CuTaSe4", "space_group": "Fddd", "property": "point defect", "of": {"defect": "Se vacancy"}, "method": {"name": "HSE06 supercell at one k-point, with the atoms held where r²SCAN+rVV10 left them after a search in PBEsol, and corrected for its size", "program": "VASP 6.6.1, with our DFT code for the band gap and the permittivities, and pydefect 0.10.1 for the correction", "known_error": "Seven anion vacancies' levels were 0.5 eV from measured ones on average."}, "notes": ["Charges from +2 to 0 were calculated, in a supercell of 48 atoms whose images lie 11.0 Å apart. There, at one mean-value k-point, away from Γ, VASP relaxed six defect structures with PBEsol, and then, with r²SCAN+rVV10, the best at each charge that the defect held. A relaxation stops, often at its first step in the second functional, once it is predicted to gain under 4 meV more in the first or 8 meV in the second, and that gain is counted. One that runs out of steps may have up to 50 meV left. The size correction (after Kumagai and Oba) uses a static permittivity of 6.3 to 7.5 by axis.", "The remaining notes are on the crystal's structure and ground state.", "r²SCAN+rVV10 puts Cu's and Ag's filled d levels too high, so such a compound's gap is typically 0.6 to 1.1 eV too narrow, and can close."], "caution": "Some of these results are doubtful; see the notes after them.", "values": {"host_band_gap_eV": 2.91, "stable_charges": [1, 0], "further_charges_may_be_stable": true, "transition_levels": [{"charges": "+1/0", "above_valence_band_eV": 1.09, "below_conduction_band_eV": 1.82}]}, "structure": {"origin_choice": 2, "cell": {"a": 5.737, "b": 13.816, "c": 24.436}, "sites": [["Rb", "16g", 0.125, 0.125, 0.4457], ["Cu", "8a", 0.125, 0.125, 0.125], ["Ta", "8b", 0.125, 0.125, 0.625], ["Se", "32h", 0.1198, 0.2747, 0.9314]], "relaxed_in": "r²SCAN+rVV10", "starting_structure": "a measured one from the Crystallography Open Database"}, "ground_state": {"method": "r²SCAN+rVV10", "program": "our DFT code", "energy_above_hull_meV_per_atom": 0, "magnetic_order": "none"}, "notes_on_the_results": {"notes": ["VASP then ran HSE06 on two of the defect's structures and on the perfect cell, with the atoms held. Those are the states that were stable in r²SCAN or might become so, and the hybrid hasn't tested any other charge. The valence-band top is the perfect cell's highest level, moved by r²SCAN's step from its k-point to the true top, and the gap of 2.9 eV is HSE06's by our DFT code. These values leave out spin–orbit coupling, which narrows the ground state's gap by 0.04 eV.", "As the Fermi level rises through the gap, the defect's charge goes from +1 to 0. (+1/0) lies 1.09 eV above the valence-band top and 1.82 eV below the conduction-band bottom. No negative state was found to be stable in the gap.", "Counting from the valence-band top, the study from r²SCAN+rVV10's energies, in the same gap, has (+1/0) at 0.97 eV.", "At a charge of +1, with one unpaired electron and 81% of the atoms' spin on one Ta, its nearest Ta (at first 2.41 Å away) moves about 0.1 Å outwards, and its nearest Cu (at first 2.44 Å away) moves about 0.3 Å outwards. At a charge of 0, its nearest Ta (at first 2.41 Å away) moves about 0.2 Å outwards, and its nearest Cu (at first 2.44 Å away) moves about 0.4 Å inwards.", "No run was made at a negative charge, since the search stops where PBEsol shows no level of the defect's own for more electrons, so such a state isn't ruled out.", "HSE06 often makes so wide a gap too narrow, by a few tenths of an eV or, in the widest, by over 2 eV, so levels may lie further from one edge or both than is given, and one just inside the true gap may be missed."]}, "run_times": {"this_property": ["Our DFT code, r²SCAN single point, 2 runs (16 atoms): 17 s (20 k-points) and 29 s (80 k-points) on 4 vCPUs (AMD EPYC).", "Our DFT code, r²SCAN single point with band energies, 2 runs (16 atoms, 20 k-points): 12 s (bands at 27 k-points) and 17 s (bands at 64 k-points) on 16 vCPUs (AMD EPYC).", "Our DFT code, HSE06 single point with band energies (16 atoms, 24 k-points, bands at 4 k-points): 3.4 min on 16 vCPUs (Intel Xeon).", "Our DFT code, r²SCAN single point with band energies (16 atoms, 75 k-points, bands at 4 k-points): 32 s on 4 vCPUs (Intel Xeon).", "Our DFT code, r²SCAN DFPT Γ-point phonons, permittivity and Born charges with their ground state (16 atoms, 40 k-points, further k-points of its own for the field's response): 76 s on 16 vCPUs (Intel Xeon).", "pydefect, finite-size charge corrections, 7 runs: 2 to 3 s each on 4 vCPUs (AMD EPYC), summing to 20 s.", "Its runs, timed or not, include those on the perfect crystal, and the semilocal search for the defect's structures."]}}